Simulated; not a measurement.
{"formula": "CsPt(SO4)2", "space_group": "P-1", "property": "orbital make-up of the electronic states", "method": {"name": "r²SCAN, with Löwdin's projections of the states", "program": "our DFT code", "known_error": "In our tests on 61 crystals, our DFT code and VASP agreed within 0.05 eV on a centre and 1 point on a share nine times in ten, but another choice of orbitals often changes a share by 10 to 60% of itself, and typically moves a centre by 0.1 eV, or by 0.3 for an early metal's d and 0.7 for a metal's p."}, "notes": ["Our DFT code projects the states on free atoms' orbitals, made orthogonal by Löwdin's method, and our own script averages over energy, so counts and shares are approximate.", "A shell's centre is the mean energy of the middle 80% of its filled states, over all its element's atoms, and its marks are the means around their 10% and 90% points. Its count includes its share of the bonds, so a formally empty shell has one too.", "What a shell has below the lowest energy that is counted, as in the 2s bands of N, O and F, is left out, so its count can be short.", "Energies are from the valence-band top, and states are counted down to −12 eV, or −17 for Cs 5p. A shell may have gaps between its marks, so its centre is a mean and needn't be a level. Weight in a distant band can pull a mark far out, and the centre too.", "The shares of the highest filled and the lowest empty state are means over any states that are degenerate with them. Those within 0.3 eV can differ, since a flatter band nearby can outweigh that state.", "The rest of the states lies in shells that aren't named, such as most elements' outer s, or in no orbital, as between the atoms. Most metals' empty p shells aren't projected on, so their neighbours' counts and shares take in part of that weight.", "The empty d shell of Cs isn't projected on, so the other atoms' shares take in part of that weight.", "These states are calculated without spin–orbit coupling, which would split Cs 5p and Pt 5d.", "The remaining notes are on the crystal's structure and ground state.", "With spin–orbit coupling a gap in r²SCAN is usually too narrow, so it needn't be nearer the real one than the gap without.", "The magnetic orders were compared without spin–orbit coupling, which is strong on Pt, and can change which is lowest.", "r²SCAN can choose the wrong magnetic order, or give one to a crystal that really has none."], "caution": "The crystal's structure or ground state is in some doubt; see the notes after the results.", "values": {"filled_shells": {"Cs 5p": {"electrons_per_atom": 6.0, "centre_eV": -5.76, "lower_mark_eV": -6.5, "upper_mark_eV": -4.6}, "Pt 5d": {"electrons_per_atom": 8.0, "centre_eV": -2.0, "lower_mark_eV": -6.8, "upper_mark_eV": -0.3}, "S 3p": {"electrons_per_atom": 1.3, "centre_eV": -6.59, "lower_mark_eV": -9.0, "upper_mark_eV": -3.2}, "O 2p": {"electrons_per_atom": 4.8, "centre_eV": -3.53, "lower_mark_eV": -7.8, "upper_mark_eV": -0.9}}, "shares_within_0.3_eV_of_the_valence_band_top_percent": {"Pt 5d": 51, "O 2p": 42, "the rest": 7}, "shares_within_0.3_eV_of_the_conduction_band_bottom_percent": {"Pt 5d": 49, "O 2p": 49, "S 3p": 1, "the rest": 2}, "shares_of_the_highest_filled_state_percent": {"Pt 5d": 53, "O 2p": 39, "the rest": 7}, "shares_of_the_lowest_empty_state_percent": {"Pt 5d": 49, "O 2p": 48, "S 3p": 1, "the rest": 2}}, "structure": {"cell": {"a": 4.226, "b": 5.225, "c": 9.146, "alpha": 78.33, "beta": 89.81, "gamma": 76.07}, "sites": [["Cs", "1a", 0, 0, 0], ["Pt", "1g", 0, 0.5, 0.5], ["S", "2i", 0.461, 0.6189, 0.7276], ["O", "2i", 0.2121, 0.7255, 0.5934], ["O", "2i", 0.2454, 0.5805, 0.3218], ["O", "2i", 0.3317, 0.4602, 0.85], ["O", "2i", 0.4439, 0.1499, 0.2423]], "relaxed_in": "r²SCAN", "starting_structure": "a calculated one from the Open Quantum Materials Database"}, "ground_state": {"method": "r²SCAN", "program": "our DFT code", "energy_above_hull_meV_per_atom": 4, "magnetic_order": "antiferromagnetic"}, "notes_on_the_results": {"notes": ["The highest energy at which Cs 5p holds most of the states is −5.41 eV, with no empty range between that and the next filled states.", "The remaining notes are on the crystal's structure and ground state.", "Without a U, the gap in r²SCAN of a compound with moments on an open d shell can be several times too narrow."]}, "run_times": {"this_property": ["Our DFT code, r²SCAN single point with density of states (24 atoms, 96 k-points, 539-point k-mesh for the density of states, spin-polarised): 1.7 min on 16 vCPUs (Intel Xeon)."]}}